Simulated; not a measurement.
{"formula": "NaAg4F5", "space_group": "I4/m", "property": "elastic stiffness", "method": {"name": "r²SCAN, from the stresses under strains of about 1% with the atoms relaxed, at 0 K", "program": "dft", "known_error": "In our tests of r²SCAN on semiconductors and insulators without moments, the bulk modulus was typically 6% from the measured one (167 crystals), and the shear modulus 4%, mostly too high (57)."}, "notes": ["The constants are the independent ones, in Voigt's notation, with x along a and y in the plane of a and b.", "The first three moduli are a polycrystal's, as Hill's means of Reuss's and Voigt's bounds, and they give the sound speeds and the Debye temperature. The hydrostatic bulk modulus is a single crystal's, in the limit of zero pressure. The minimum conductivity is Cahill's estimate of what vibrations alone would carry in the same solid fully disordered, at high temperature, and isn't the crystal's.", "An elastically stable crystal can still have unstable vibrations.", "The remaining notes are on the crystal's structure and ground state.", "r²SCAN puts Cu's and Ag's filled d levels too high, so such a compound's gap is typically 1 to 2 eV too narrow, and can close."], "structure": {"cell": {"a": 7.597, "c": 4.75}, "sites": [["Na", "2a", 0, 0, 0], ["Ag", "8h", 0.1784, 0.4427, 0], ["F", "2b", 0, 0, 0.5], ["F", "8h", 0.1434, 0.7448, 0]], "relaxed_in": "r²SCAN", "starting_structure": "a calculated one from the Alexandria database"}, "values": {"bulk_modulus_GPa": 66.1, "shear_modulus_GPa": 14.1, "young_modulus_GPa": 39.6, "poisson_ratio": 0.4, "elastically_stable": true, "elastic_constants_GPa": {"C11": 115, "C12": 69.2, "C13": 43.4, "C33": 77.2, "C44": 8.0, "C66": 13.2, "C16": -0.4}, "density_g_per_cm3": 6.66, "hydrostatic_bulk_modulus_GPa": 63.3, "bulk_modulus_bounds_GPa": [63.3, 68.8], "shear_modulus_bounds_GPa": [12.3, 15.9], "universal_anisotropy_index": 1.6, "bulk_over_shear_modulus": 4.68, "young_moduli_along_x_y_z_GPa": [68.7, 68.7, 56.8], "linear_compressibilities_along_x_y_z_per_TPa": [3.23, 3.23, 9.32], "longitudinal_sound_speed_km_per_s": 3.57, "transverse_sound_speed_km_per_s": 1.46, "mean_sound_speed_km_per_s": 1.65, "debye_temperature_K": 205, "minimum_lattice_thermal_conductivity_W_per_m_K": 0.63}, "ground_state": {"method": "r²SCAN", "program": "dft", "energy_above_hull_meV_per_atom": 7, "magnetic_order": "none"}, "run_times": {"this_property": ["r²SCAN relaxation in a fixed cell for the elastic constants, 5 runs (10 atoms, 360 k-points): from 18 s (1 step) to 2.4 min (4 steps) on 4 vCPUs (Intel Xeon), summing to 6.1 min."]}}